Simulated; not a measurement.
{"formula": "YSi2", "space_group": "P6/mmm", "property": "surface energy and work function", "of": {"face": "(1 0 -1 1)", "termination": "Si, with Y at 0.44 Å beneath it as cut"}, "method": {"name": "r²SCAN on a slab", "program": "dft", "known_error": "In our r²SCAN tests, work functions were 0.2 eV too low on average and up to 0.7 (37 faces of 16 crystals), and five elements' mean surface energies within 21% of measurement; compounds' are untested."}, "notes": ["The surface stress is rough: in our test on one face of a metal, it went from 0.8 to 1.9 N/m with the mesh and the thickness.", "The cut breaks 27.7 Y–Si (3.08 Å) and 4.6 Si–Si (2.35 Å) bonds per nm², for the two new faces together.", "The slab is bare and stoichiometric. A learned potential (PET-OMat) chose its cut and starting positions, from which r²SCAN relaxed it. A reconstruction may have been missed, and no other thickness was tried.", "The remaining notes are on the crystal's structure and ground state.", "A real form can lie above another if it is made at high pressure or temperature. DFT can also misrank two forms, as r²SCAN puts rutile above anatase, and hcp Co above bcc."], "structure": {"cell": {"a": 4.066, "c": 4.002}, "sites": [["Y", "1a", 0, 0, 0], ["Si", "2d", "1/3", "2/3", 0.5]], "relaxed_in": "r²SCAN", "starting_structure": "a calculated one from the Materials Project", "slab": {"atoms": 18, "thickness_A": 15.9, "surface_cell": {"a": 4.07, "b": 5.71, "gamma": 69.1}}}, "values": {"surface_energy_J_per_m2": 0.61, "work_function_eV": 4.07, "tensile_surface_stress_averaged_over_directions_N_per_m": 2.7, "outer_atoms_move_out_from_slab_middle_A": {"Si": 0.07}}, "measured": ["Measured on YSi2 (phase not stated): work function 3.26 eV.", "Measured on YSi2 (phase not stated): work function 3.2 eV (thermionic emission).", "Measured on YSi2 (phase not stated): work function 3 eV."], "ground_state": {"method": "r²SCAN", "program": "dft", "energy_above_hull_meV_per_atom": 96, "magnetic_order": "none"}, "notes_on_the_results": {"notes": ["The remaining notes are on the crystal's structure and ground state.", "Another structure of this formula, one from the Materials Project in space group I4_1/amd, lies 17 meV per atom below the crystal."]}, "run_times": {"this_property": ["The learned potential PET-OMat, first guess at the structure, which DFT may not use (3 atoms): 7 s on 4 vCPUs (Intel Xeon).", "The learned potential PET-OMat, screening and relaxations of candidate slabs, 3 runs (at most 112 atoms): from 21 s (1 face) to 2.8 min (12 faces) on 16 vCPUs (AMD EPYC), summing to 3.5 min.", "r²SCAN relaxation in a fixed cell (18 atoms, 81 k-points, cell with vacuum, 4 steps): 3 s on one H100 GPU.", "r²SCAN relaxation in a fixed cell, 3 runs (cell with vacuum): from 8 s (12 atoms, 81 k-points, 4 steps) to 17 s (24 atoms, 54 k-points, 4 steps) on 16 vCPUs (AMD EPYC), summing to 34 s.", "r²SCAN single point, 4 runs: from 8 s (6 atoms, 1,904 k-points) to 18 s (24 atoms, 112 k-points, cell with vacuum) on 16 vCPUs (AMD EPYC), summing to 51 s.", "r²SCAN single point, 4 runs: from 6 s (3 atoms, 3,332 k-points) to 41 s (3 atoms, 4,900 k-points) on 4 vCPUs, summing to 82 s.", "Together these used 85 vCPU-minutes and 3 s of an H100.", "These runs were for 4 cuts of its faces together."]}}